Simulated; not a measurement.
{"formula": "CuAg2Al6", "space_group": "Immm", "property": "plasma frequency and Fermi velocity", "method": {"name": "r²SCAN", "program": "The DFT code and BoltzTraP2 26.3.1", "known_error": "In our tests on 28 metals, its plasma frequencies missed the measured ones by 13% in the median and were mostly too high, most of all in the magnets Fe and FeSn, at 1.7 and 2.6 times the measured."}, "notes": ["BoltzTraP2 interpolated the bands from 221 irreducible k-points. The sums over the Fermi surface are at 300 K, without spin–orbit coupling. The plasma frequency is Drude's, unscreened. All electrons are taken to have one mean free path λ, which isn't calculated. Correlations that make electrons heavier are left out."], "values": {"plasma_frequency_eV": 6.79, "rms_fermi_velocity_1e5_m_per_s": 10.6, "resistivity_times_mean_free_path_1e-16_ohm_m2": 12.1, "lowest_plasma_frequency_eV": 5.93, "highest_plasma_frequency_eV": 7.42, "resistivity_times_mean_free_path_along_best_axis_1e-16_ohm_m2": 10.0, "resistivity_times_mean_free_path_along_worst_axis_1e-16_ohm_m2": 15.3}, "structure": {"cell": {"a": 4.164, "b": 6.028, "c": 12.565}, "sites": [["Cu", "2a", 0, 0, 0], ["Ag", "4i", 0, 0, 0.3351], ["Al", "4h", 0, 0.268, 0.5], ["Al", "8l", 0, 0.2389, 0.1609]], "relaxed_in": "r²SCAN", "starting_structure": "a calculated one from the Alexandria database"}, "ground_state": {"method": "r²SCAN", "program": "dft", "energy_above_hull_meV_per_atom": 18, "magnetic_order": "none"}, "notes_on_the_results": {"notes": ["The plasma frequency is 7.42 eV along a, 6.92 along c and 5.93 along b, with a root mean square of 6.79. On their own k-mesh, these sums have 0.27 states per eV and atom at the Fermi level.", "The resistivity times λ is 10.0 × 10⁻¹⁶ Ω m² along a, 11.9 along c and 15.3 along b, with a harmonic mean of 12.1."]}, "run_times": {"this_property": ["r²SCAN single point with band energies (9 atoms, 320 k-points, bands at 93 k-points): 13 s on 4 vCPUs (AMD EPYC).", "r²SCAN single point with band energies, 2 runs (9 atoms, 320 k-points): 8 s (bands at 221 k-points) and 11 s (bands at 320 k-points) on 16 vCPUs (AMD EPYC).", "BoltzTraP2, band interpolation and Boltzmann transport, 2 runs (9 atoms, 6 bands): 11 s (93 irreducible k-points) and 12 s (221 irreducible k-points) on 4 vCPUs (Intel Xeon).", "Together these used 7.5 vCPU-minutes."]}}